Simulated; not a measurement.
{"formula": "ZnSnAs2", "space_group": "I-42d", "property": "the electronic and static permittivities, Born charges and optical vibrations at Γ", "method": {"name": "the dielectric response, starting from the crystal as relaxed in HSEsol", "program": "our DFT code", "as_run": ["Our DFT code calculated the response to a field and the vibrations at Γ by perturbation theory in HSEsol, for the relaxed crystal. The force constants come from a coarser k-mesh than usual, and are corrected by the change that r²SCAN shows between the two."], "in_general": "Perturbation theory gives the electronic permittivity and, except in most magnets, the Born charges. Where it can't take the ground state's functional, another stands in. Harmonic vibrations give the ions' part. Against measurements, r²SCAN's electronic permittivity was typically 5% off (HSE06's 2%), at worst 31% high or 66% low, and the top frequency 3%. Across 120 crystals, r²SCAN's static permittivity was typically 4% off below 20, and 21% above. Our DFT code gives the electrons' response and force constants. A repeat uses VASP. Our own scripts take slopes where runs give only forces or Berry phases, impose symmetry and sum rules, find the modes, and apply Gonze and Lee's formulas."}, "notes": ["Our DFT code calculated the response to a field and the vibrations at Γ by perturbation theory in HSEsol, for the relaxed crystal. The force constants come from a coarser k-mesh than usual, and are corrected by the change that r²SCAN shows between the two."], "caution": "Some of these results are doubtful; see the notes after them.", "values": {"electronic_permittivity": null, "static_permittivity": null, "refractive_index": null, "birefringence": null, "lowest_optical_vibration_at_Γ_in_cm⁻¹": null, "highest_vibration_at_Γ_without_the_longitudinal_shift_in_cm⁻¹": null, "highest_vibration_at_Γ_with_the_longitudinal_shift_in_cm⁻¹": null}, "structure": {"cell": {"a": 5.825, "c": 11.667}, "sites": [["Zn", "4a", 0, 0, 0], ["Sn", "4b", 0, 0, 0.5], ["As", "8d", 0.2288, 0.25, 0.125]], "relaxed_in": "HSEsol", "starting_structure": "a measured one from the Crystallography Open Database"}, "notes_on_the_results": {"notes": ["This tool's values are printed only as calculated, and are too unsure to count as results. The response to a field didn't converge with the k-points of our usual mesh, and no finer one was run.", "Electronic permittivity ε∞, with the ions held: 10.93 in the plane of a and b and 11.16 along c, with a mean of 11.01. Well below the gap and above the vibrations, the mean gives a refractive index of 3.318, and the birefringence is 0.033, with the higher index for a field along c.", "Born charges in e, as means over directions: Zn +1.90, Sn +2.26, As −2.08 (principal values −2.40, −1.94 and −1.91).", "Static permittivity, with the ions free and the cell held: 12.9 in the plane of a and b and 13.2 along c, with a mean of 13.0. Of the 1.98 that the ions add to the mean, 1.06 comes from the vibration at 239 cm⁻¹ (kinetic energy 56% As and 34% Sn) and 0.52 from that at 238 cm⁻¹ (59% As, 30% Sn and 10% Zn). The lowest vibration that adds 0.1 or more is at 229 cm⁻¹ (60% As and 38% Zn), and adds 0.12. The polar vibrations' mean frequency, weighted by what each adds and taken over inverse squares, is 234 cm⁻¹. That leaves out those under 170 cm⁻¹, which together add only 0.05.", "Optical vibrations at Γ, without the longitudinal shift, in cm⁻¹: 66* (×2), 83*, 88, 94* (×2), 170* (×2), 189, 191, 196, 209, 229* (×2), 234* (×2), 238*, 239* (×2), 242, 244*. Those marked * are infrared-active. The lowest one's kinetic energy is 37% As, 32% Sn and 30% Zn, and the highest one's 65% As and 32% Zn. With the field that a long polar wave brings, the highest frequency in any direction is 260 cm⁻¹, and that vibration's kinetic energy is 53% As, 33% Zn and 13% Sn."], "on_the_method": {"caveats": ["This tool's values are printed only as calculated, and are too unsure to count as results."]}}, "run_times": {"this_calculation": ["Our DFT code, HSEsol DFPT Γ-point phonons with their ground state (8 atoms, 32 k-points): 5.8 min on 16 vCPUs (Intel Xeon).", "Our DFT code, r²SCAN DFPT Γ-point phonons with their ground state (8 atoms, 32 k-points): 2.9 min on 4 vCPUs (Intel Xeon).", "Our DFT code, r²SCAN DFPT Γ-point phonons with their ground state (8 atoms, 200 k-points): 4.2 min on 16 vCPUs (Intel Xeon).", "Our DFT code, HSEsol single point (8 atoms, 36 k-points): 37 s on 16 vCPUs (Intel Xeon).", "Our DFT code, HSEsol DFPT permittivity and Born charges with their ground state (8 atoms, 36 k-points): 13 min on 16 vCPUs (Intel Xeon).", "Together these used 6.5 vCPU-hours."]}}